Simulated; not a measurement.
{"formula": "K6MgO4", "space_group": "P6_3mc", "property": "orbital make-up of the electronic states", "method": {"name": "r²SCAN, with Löwdin's projections of the states", "program": "our DFT code", "known_error": "In our tests on 61 crystals, our DFT code and VASP agreed within 0.05 eV on a centre and 1 point on a share nine times in ten, but another choice of orbitals often changes a share by 10 to 60% of itself, and typically moves a centre by 0.1 eV, or by 0.3 for an early metal's d and 0.7 for a metal's p."}, "notes": ["Our DFT code projects the states on free atoms' orbitals, made orthogonal by Löwdin's method, and our own script averages over energy, so counts and shares are approximate.", "A shell's centre is the mean energy of the middle 80% of its filled states, over all its element's atoms, and its marks are the means around their 10% and 90% points. Its count includes its share of the bonds, so a formally empty shell has one too.", "What a shell has below the lowest energy that is counted, as in the 2s bands of N, O and F, is left out, so its count can be short.", "Energies are from the valence-band top, and states are counted down to −12 eV, or −17 for K 3p. A shell may have gaps between its marks, so its centre is a mean and needn't be a level. Weight in a distant band can pull a mark far out, and the centre too.", "The shares of the highest filled and the lowest empty state are means over any states that are degenerate with them. Those within 0.3 eV can differ, since a flatter band nearby can outweigh that state.", "The remaining notes are on the crystal's structure and ground state.", "The gap in r²SCAN is typically 20 to 30% too narrow, by our tests."], "caution": "Some of these results are doubtful; see the notes after them.", "structure": {"cell": {"a": 8.451, "c": 6.571}, "sites": [["K", "6c", 0.1444, 0.8556, 0], ["K", "6c", 0.4645, 0.5355, 0.322], ["Mg", "2b", "1/3", "2/3", 0.717], ["O", "2b", "1/3", "2/3", 0.0219], ["O", "6c", 0.2016, 0.7984, 0.6172]], "relaxed_in": "r²SCAN", "starting_structure": "a calculated one from the Materials Project"}, "values": {"filled_shells": {"K 3p": {"electrons_per_atom": 6.0, "centre_eV": -13.31, "lower_mark_eV": -13.9, "upper_mark_eV": -12.9}, "O 2p": {"electrons_per_atom": 5.4, "centre_eV": -0.63, "lower_mark_eV": -1.4, "upper_mark_eV": -0.2}}, "shares_within_0.3_eV_of_the_valence_band_top_percent": {"O 2p": 95, "the rest": 5}, "shares_within_0.3_eV_of_the_conduction_band_bottom_percent": {"O 2p": 7, "the rest": 93}, "shares_of_the_highest_filled_state_percent": {"O 2p": 96, "the rest": 4}, "shares_of_the_lowest_empty_state_percent": {"O 2p": 3, "the rest": 97}}, "ground_state": {"method": "r²SCAN", "program": "our DFT code", "energy_above_hull_meV_per_atom": 0, "magnetic_order": "none"}, "notes_on_the_results": {"notes": ["The highest energy at which K 3p holds most of the states is −12.70 eV, and the next band begins 10.70 eV above that.", "The rest of the states lies in shells that aren't named, such as most elements' outer s, or in no orbital, as between the atoms. At the conduction-band bottom it is so large that the named shells are a poor description. Most metals' empty p shells aren't projected on, so their neighbours' counts and shares take in part of that weight."]}, "run_times": {"this_property": ["Our DFT code, r²SCAN single point with density of states (22 atoms, 4×4×4 k-mesh, 576-point k-mesh for the density of states): 31 s on 16 vCPUs (AMD EPYC)."]}}